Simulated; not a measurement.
{"material": "amorphous Ta₇₁Ge₅Te₂₄ oxide", "nominal_atomic_percent": {"Ge": 1.49, "O": 70.19, "Ta": 21.16, "Te": 7.15}, "how_its_cells_were_made": "The learned potential PET-MAD-S 1.6 cooled 6 melts of about 100 atoms (starting temperature 4200 to 4300 K) at 91 to 94 K/ps, with its pressure corrected to DFT's, to 45% of their starting temperature, and then to 300 K in a few ps. VASP, in r²SCAN+rVV10 without spin, then relaxed each glass's atoms and volume at 0 K. Springs kept the hot anions from pairing. So fast a quench leaves more disorder than a real glass has, and the composition may really crystallise or unmix.", "cells": 6, "density": {"method": "The volume that VASP's r²SCAN+rVV10 gave after the learned potential's quench.", "known_error": "It was 4% from the measured density (root mean square) in 45 oxide glasses and dense films.", "g_per_cm3": 6.86}, "thermal_conductivity": {"method": "Calculated by the harmonic theory of Allen and Feldman, in r²SCAN+rVV10 without spin, by our plane-wave PAW DFT code. That relaxed each cell's atoms again at its volume, to 0.003 eV/Å, and found its force constants by perturbation theory, at 500 eV and Γ. They were interpolated to 4×4×4 wavevectors, with the long-ranged forces of the Born charges. A mode's diffusivity sums its couplings to the others by the heat flux, and we gave that sum's delta function a Gaussian's standard deviation of 1 to 1.1 meV, which is four spacings of the lower half of the modes. The modes have Bose–Einstein statistics, and the structure is frozen at every temperature. Anharmonicity, the long free paths of sound waves, any electrons' heat and a film's interfaces are left out.", "known_error": "It usually reads low, and it failed its check on films. For about 55 bulk oxide glasses at room temperature, it gave a median 0.8 of the measured value, and 0.65 to 1.1 for eight in ten. About a quarter of those were measured as diffusivities, which we multiplied by our own heat capacities. For 19 oxide and nitride films the median was 0.8 too, but that range was 0.5 to 1.6, and it predicted the changes between one laboratory's films no better than assuming none. In–Zn and In–Ga–Zn oxides read 0.45 to 0.75, and no oxide of Hf or Zr could be checked. Other temperatures are nearly unchecked, and the cold values can be much lower still, as Si₃N₄'s was at 100 K.", "numerical_tests": "In tests on three to fourteen oxide cells each, other k-points, a higher cutoff or HSE06 moved the value at 300 K by under 2%. Twice the atoms moved Al₂O₃'s by 2%, and SiO₂'s by −1 ± 8%. VASP's force constants, with our own sum, agreed within 3% in two cells.", "at_300_k_w_per_m_k": 0.61, "its_standard_error_over_the_cells": 0.01, "by_cell_at_300_k_w_per_m_k": {"1": 0.617, "2": 0.596, "3": 0.561, "4": 0.613, "5": 0.643, "6": 0.631}, "thermal_diffusivity_at_300_k_mm2_per_s": 0.286, "by_temperature_w_per_m_k": {"100 K": 0.324, "150 K": 0.432, "200 K": 0.51, "250 K": 0.567, "300 K": 0.61, "400 K": 0.666, "500 K": 0.699, "600 K": 0.719}}, "minimum_thermal_conductivity": {"method": "Cahill and Pohl's formula, for comparison, with the speeds of sound from Voigt's averages of VASP's r²SCAN+rVV10 elastic constants. For those a learned potential proposed how the ions follow a strain.", "known_error": "For about 75 oxides and nitrides, the value at 300 K was a median 1.0 times the measured one, and 0.7 to 1.6 for eight in ten. Such cells' Young's moduli average about a fifth under the measured ones, so the speeds are probably a tenth low.", "longitudinal_and_transverse_speeds_km_per_s": [3.82, 2.13], "at_300_k_w_per_m_k": 0.71, "at_high_temperature_w_per_m_k": 0.76}, "thermodynamics": {"method": "Our harmonic sums over the same r²SCAN+rVV10 modes of our DFT code, at constant volume.", "known_error": "They weren't checked against measurements. They leave out anharmonicity, expansion, the glass transition and the configurational entropy.", "heat_capacity_j_per_g_k": {"100 K": 0.138, "150 K": 0.199, "200 K": 0.247, "250 K": 0.284, "300 K": 0.311, "400 K": 0.347, "500 K": 0.369, "600 K": 0.382}, "vibrational_entropy_at_300_k_j_per_k_and_mole_of_atoms": 20.8, "zero_point_energy_mev_per_atom": 70.3}, "vibrations": {"method": "Our sums over the same harmonic r²SCAN+rVV10 modes and Allen–Feldman diffusivities of our DFT code, with the cells pooled. A participation ratio is 1 where all atoms share a mode's energy equally.", "known_error": "They weren't checked against measurements. In four cells of various glasses, VASP's wavenumbers agreed within about 5 cm⁻¹ (root mean square). So small a cell describes the lowest band poorly, and overstates a localised mode's participation ratio.", "columns": ["per cent of the modes", "their mean diffusivity in mm²/s", "per cent of the conductivity at 300 K", "their mean participation ratio at Γ", "per cent of the infrared intensity at Γ, by the Born charges of every cell"], "by_wavenumber_per_cm": {"0 to 100": [11.9, 0.458, 25.3, 0.26, 1.0], "100 to 200": [17.9, 0.302, 24.3, 0.35, 5.5], "200 to 300": [16.5, 0.267, 18.4, 0.38, 13.2], "300 to 400": [12.9, 0.258, 12.4, 0.34, 14.9], "400 to 500": [11.9, 0.186, 7.2, 0.25, 11.1], "500 to 600": [7.6, 0.17, 3.5, 0.16, 15.3], "600 to 700": [8.7, 0.231, 4.4, 0.2, 23.8], "700 to 800": [4.8, 0.252, 2.2, 0.18, 8.9], "800 to 900": [4.2, 0.303, 1.8, 0.19, 4.1], "900 to 1000": [3.4, 0.131, 0.5, 0.1, 2.2], "1000 to 1100": [0.2, 0.01, 0.0, 0.05, 0.1]}}, "dielectric_response": {"method": "Perturbation theory in r²SCAN+rVV10 by our DFT code, on a shifted 2×2×2 mesh, with the ions' part from the harmonic modes at Γ. One soft mode can dominate that part in a cell, so these are medians over every cell.", "known_error": "These weren't themselves checked against measurements. In 356 oxide cells both constants were a median 2% above those of a method in VASP, whose static constant erred by about 25% against measured oxides. That one was 1.6 to 1.8 times too high for five of nine films with much La or Zr, and only 0.4 to 0.6 of the four highest measured constants, those of Nb₂O₅, SrTa₂O₆, LaLuO₃ and a bismuth borate.", "electronic_dielectric_constant": 4.29, "static_dielectric_constant": 20.8, "mean_born_charges_e": {"Ge": 4.13, "O": -2.4, "Ta": 6.2, "Te": 4.42}}, "run_times": ["r²SCAN+rVV10 relaxation, perturbation theory with a field and Allen–Feldman sums in our DFT code, 6 runs (97 to 104 atoms): 611 to 694 s each on 16 vCPUs (AMD EPYC)."]}